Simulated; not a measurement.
{"formula": "LaCoGe3", "space_group": "I4mm", "property": "sound speeds, the Debye temperature, and rough estimates of the thermal conductivity", "method": {"name": "Christoffel's equation for sound, starting from the crystal as relaxed in vdW-DF2", "program": "VASP 6.6.1", "run_in": "vdW-DF2", "by_quantity": ["Debye temperature, longitudinal speed of sound, transverse speed of sound: vdW-DF2, from the elastic constants"], "in_general": "The elastic constants, from strained cells in the ground state's own method, give the speeds and the Debye temperature. Cahill's model gives the conductivity of a glass, and Slack's formula a rough one for the crystal, with no scattering calculated and the anharmonicity guessed from Poisson's ratio. In our test on 51 measured crystals, with r²SCAN's elastic constants, Slack's was typically off by a factor of 2.6, either way. The ground state's own program gives the stresses. Our own scripts fit the elastic constants to them, and apply the published formulas."}, "structure": {"cell": {"a": 4.531, "c": 10.263}, "sites": [["La", "2a", 0, 0, 0], ["Co", "2a", 0, 0, 0.3288], ["Ge", "2a", 0, 0, 0.5587], ["Ge", "4b", 0, 0.5, 0.2399]], "relaxed_in": "vdW-DF2", "starting_structure": "a measured one from the Crystallography Open Database"}, "values": {"longitudinal_sound_speed_of_a_polycrystal_in_km/s": 4.19, "shear_sound_speed_of_a_polycrystal_in_km/s": 2.34, "Debye_mean_of_the_sound_speeds_in_km/s": 2.6, "highest_sound_speed_in_any_direction_in_km/s": 4.41, "lowest_sound_speed_in_any_direction_in_km/s": 2.15, "acoustic_impedance_of_a_polycrystal_in_MRayl": 27.4, "Debye_temperature_from_the_elastic_constants_in_K": 280, "least_lattice_thermal_conductivity_at_300_K_by_Cahill's_model_in_W/(m_K)": 0.61, "lattice_thermal_conductivity_at_300_K_by_Slack's_formula_in_W/(m_K)": null}, "notes_on_the_results": {"notes": ["Sound, from the elastic constants by VASP's vdW-DF2: in a polycrystal 4.19 km/s lengthwise and 2.34 in shear, from a bulk modulus of 67.1 GPa, a shear modulus of 35.9 GPa and a density of 6.55 g/cm³. Its acoustic impedance is 27.4 MRayl.", "The three waves' speeds in km/s are 4.35, 2.56 and 2.15 along a; 4.08, 2.15 and 2.15 along c. Over all directions they range from 2.15 to 4.41.", "Debye temperature: 280 K, from a mean speed of 2.60 km/s, which is over the single crystal's directions and weights the slowest waves most.", "Cahill's model gives 0.61 W/(m K) at 300 K for the conductivity that its lattice would have as a glass, which is roughly the least that it could have.", "In vdW-DF2 it is a metal, whose electrons carry and scatter heat, so Slack's estimate is left out."]}, "run_times": {"this_calculation": ["The learned potential PET-OMat, finite-difference Hessian to precondition DFT's relaxation, 4 runs (5 atoms): 8 to 12 s each on 4 vCPUs (Intel Xeon), summing to 41 s.", "VASP, vdW-DF2 relaxation in a fixed cell for the elastic constants, 4 runs (5 atoms, 15×15×15 k-mesh, 3 steps): 15 to 80 min each on 16 vCPUs (Intel Xeon), summing to 2.6 h.", "Together these used 42 vCPU-hours."]}}